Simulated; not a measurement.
{"formula": "YMgTl", "space_group": "P-62m", "property": "surface energy and work function", "of": {"face": "(1 0 -1 0)", "terminations": ["YMgTl, with Mg at 1.59 Å beneath it as cut", "Mg, with Tl at 0.59 Å beneath it as cut"]}, "method": {"name": "r²SCAN on a slab", "program": "dft", "known_error": "In our r²SCAN tests, work functions were 0.2 eV too low on average and up to 0.7 (37 faces of 16 crystals), and five elements' mean surface energies within 21% of measurement; compounds' are untested."}, "notes": ["The surface stress is rough: in our test on one face of a metal, it went from 0.8 to 1.9 N/m with the mesh and the thickness.", "The cut breaks 11.5 Y–Mg (3.64 Å), 8.6 Mg–Tl (2.91 to 2.95 Å), 8.6 Y–Tl (3.22 to 3.23 Å), 5.7 Mg–Mg (3.17 Å) and 5.7 Y–Y (3.88 Å) bonds per nm², for the two new faces together.", "The slab's two sides differ, so its energy and stress are their means, and any pair of numbers is in the order of the terminations.", "The slab is bare and stoichiometric. A learned potential (PET-OMat) chose its cut and starting positions, from which r²SCAN relaxed it, with its middle held. A reconstruction may have been missed, and no other thickness was tried.", "The values leave out spin–orbit coupling."], "structure": {"cell": {"a": 7.539, "c": 4.63}, "sites": [["Y", "3f", 0.429, 0, 0], ["Mg", "3g", 0.7571, 0, 0.5], ["Tl", "1a", 0, 0, 0], ["Tl", "2d", "1/3", "2/3", 0.5]], "relaxed_in": "r²SCAN", "starting_structure": "a measured one from the Crystallography Open Database", "slab": {"atoms": 18, "thickness_A": 13.1, "surface_cell": {"a": 4.63, "b": 7.54, "gamma": 90.0}}}, "values": {"mean_surface_energy_J_per_m2": 1.19, "work_function_eV": [3.62, 3.95], "mean_tensile_surface_stress_averaged_over_directions_N_per_m": 0.7, "outer_atoms_move_out_from_slab_middle_A": [{"Y": -0.2, "Mg": -0.06, "Tl": 0.18}, {"Mg": 0.02}]}, "ground_state": {"method": "r²SCAN", "program": "dft", "energy_above_hull_meV_per_atom": 0, "magnetic_order": "none"}, "notes_on_the_results": {"notes": ["Another cut of this face gives 1.18 J/m², as the mean of its two sides."]}, "run_times": {"this_property": ["The learned potential PET-OMat, first guess at the structure, which DFT may not use (9 atoms): 9 s on 4 vCPUs (AMD EPYC).", "The learned potential PET-OMat, screening and relaxations of candidate slabs, 3 runs (at most 112 atoms): from 21 s (1 face) to 2.9 min (11 faces) on 16 vCPUs (Intel Xeon), summing to 3.9 min.", "r²SCAN relaxation in a fixed cell, 5 runs (cell with vacuum): from 25 s (18 atoms, 40 k-points, 5 steps) to 5.7 min (72 atoms, 15 k-points, 7 steps) on 16 vCPUs (AMD EPYC), summing to 8.4 min.", "r²SCAN single point, 6 runs: from 22 s (27 atoms, 64 k-points, cell with vacuum) to 3.0 min (72 atoms, 28 k-points, cell with vacuum) on 16 vCPUs (AMD EPYC), summing to 7.0 min.", "r²SCAN single point, 3 runs (9 atoms): from 38 s (896 k-points) to 2.4 min (1,127 k-points) on 4 vCPUs (AMD EPYC), summing to 4.3 min.", "Together these used 5.4 vCPU-hours.", "These runs were for 5 cuts of its faces together."]}}